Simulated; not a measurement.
{"formula": "ZnMo2O7", "space_group": "P2_1", "property": "point defect", "of": {"defect": "O vacancy", "site": ["O", "2a", 0.2543, 0.7882, 0.409]}, "method": {"name": "r²SCAN supercell at one k-point, searched from several starting structures in PBEsol, corrected for its size, and set against HSE06's band edges", "program": "VASP 6.6.1, with our DFT code for the band edges and the permittivity, and pydefect 0.10.1 for the correction", "known_error": "Seven anion vacancies' levels were 0.6 eV from measured ones on average; formation energies were 0.5 eV off for Schottky and Frenkel pairs, nearly all in halides, and a like calculation of neutral oxygen vacancies was 0.8 eV off."}, "notes": ["Charges from +2 to −2 were calculated, in a supercell of 60 atoms whose images lie 9.8 Å apart. There, at one mean-value k-point, away from Γ, VASP relaxed 14 defect structures with PBEsol, and then, with r²SCAN, the best at each charge that the defect held. A relaxation stops, often at its first step in the second functional, once it is predicted to gain under 4 meV more in the first or 8 meV in the second, and that gain is counted. One that runs out of steps may have up to 50 meV left. The size correction (after Kumagai and Oba) uses a static permittivity of 6.3 to 8.3 by axis. Of two sites it is on the one that is lowest at a charge of +2, by 1.13 eV in PBEsol. Its other charges were started only there, and on another site its levels may differ. Of the seven sites that O has, only three were calculated.", "Only the nearest neighbours are listed, so longer bonds may be left out. In such a compound of Mo, HSE06's gap may be too wide as well as too narrow, and the levels' depths err with it. The edges' error also passes into the formation energies of charged states, and of those with a shallow or localised carrier.", "The remaining notes are on the crystal's structure and ground state.", "In a wide-gap oxide of Ti, V, Nb, Ta, Mo or W, the gap in r²SCAN is typically 0 to 15% below the measured edge of absorption, by our tests."], "caution": "Some of these results are doubtful; see the notes after them.", "values": {"host_band_gap_eV": 4.85, "stable_charges": [2, 1, 0], "transition_levels": [{"charges": "+2/+1", "above_valence_band_eV": 2.86, "below_conduction_band_eV": 1.99}, {"charges": "+1/0", "above_valence_band_eV": 3.49, "below_conduction_band_eV": 1.36}], "formation_energy_with_fermi_level_at_valence_band_top_eV": {"+2": -3.47, "+1": -0.61, "0": 2.88}, "formation_energy_with_fermi_level_in_mid_gap_eV": 1.38, "growth_for_these_energies": {"favours_the_defect": "most", "chemical_potentials_from_elements_at_0_K_eV": {"O": -1.22}, "in_equilibrium_with": ["the phases into which the crystal would decompose, in its place", "solid MoO₃ from the Materials Project", "solid Mo₉O₂₆ from the Materials Project"]}, "opposite_growth": {"chemical_potentials_from_elements_at_0_K_eV": {"O": -1.1}, "in_equilibrium_with": ["the phases into which the crystal would decompose, in its place", "O₂ gas at 1000 K and 1 bar"], "adds_to_formation_energy_eV": 0.12}, "unpaired_electrons": {"+2": 0, "+1": 1, "0": 0}, "capture_of_a_carrier": {"charge_before": 1, "captures": "hole", "zero_phonon_line_eV": 2.86, "relaxation_energy_eV": 1.11, "mean_phonon_energy_meV": 82, "huang_rhys_factor": 13.5, "classical_barrier_to_nonradiative_capture_eV": 0.7, "emission_peak_if_radiative_eV": 1.75, "emission_width_at_300_K_eV": 0.74}}, "structure": {"cell": {"a": 5.303, "b": 8.843, "c": 7.757, "beta": 84.76}, "sites": [["Zn", "2a", 0.148, 0, 0.3988], ["Mo", "2a", 0.3249, 0.4749, 0.8893], ["Mo", "2a", 0.3853, 0.6155, 0.3385], ["O", "2a", 0.0248, 0.5058, 0.8195], ["O", "2a", 0.1965, 0.4894, 0.4658], ["O", "2a", 0.2543, 0.7882, 0.409], ["O", "2a", 0.3099, 0.0889, 0.5983], ["O", "2a", 0.4023, 0.2853, 0.8654], ["O", "2a", 0.3266, 0.5333, 0.1191], ["O", "2a", 0.4558, 0.0772, 0.244]], "relaxed_in": "r²SCAN", "starting_structure": "a calculated one from the Alexandria database"}, "ground_state": {"method": "r²SCAN", "program": "our DFT code", "energy_above_hull_meV_per_atom": 52, "magnetic_order": "none"}, "notes_on_the_results": {"notes": ["From another starting structure this defect rearranged the whole cell, so a lower form exists, its energies are upper limits, and its levels may be wrong.", "Aligned by the mean electrostatic potential, HSE06's valence-band top lies 0.84 eV below r²SCAN's, and its conduction-band bottom 0.35 eV above r²SCAN's, whose gap is 3.66 eV with the supercell's settings. Unless it is said below, a deep level stays put while those edges move, so its depth changes by that edge's shift.", "At a charge of +2, one O atom nearby moves 1.2 Å, to lie between two empty sites, and then has 1 Mo at 1.70 Å, while 2 other O atoms move 0.6 to 0.9 Å. At a charge of +1, with one unpaired electron and 70% of the atoms' spin on one Mo, one O atom nearby moves 1.1 Å, to lie between two empty sites, and then has 1 Mo at 1.74 Å and 1 Zn at 2.07 Å, while one other O atom moves 0.7 Å towards the site. At a charge of 0, one O atom nearby moves 1.0 Å, to lie between two empty sites, and then has 1 Mo at 1.74 Å and 1 Zn at 1.98 Å, while one other O atom moves 0.5 Å towards the site.", "These energies put the crystal 52 meV per atom above its competing phases of other formulas, so it is taken as level with them, which narrows the chemical potentials' range or fixes them.", "At a charge of +1 the defect can capture a hole from the valence-band top, which frees 2.86 eV. The atoms then move, by 3.2 amu^½ Å in mass-weighted distance, and give 1.11 eV to phonons, so the emission peaks at 1.75 eV. Of that relaxation, 0.38 eV is the correction for the cell's size, mostly for the ions' polarisation beyond it. The motion and its forces are only those within the cell. By the forces that set off that motion, the phonons' mean energy is 82 meV, and so the Huang–Rhys factor is 14. That makes the band 0.71 eV wide at half its height in the cold, and 0.74 eV at 300 K. The two states' parabolas cross 0.70 eV up, which is the classical barrier to capture without light. Any error in HSE06's gap passes into these energies. Stiff modes rule the phonons' mean energy, so the Huang–Rhys factor is a lower bound. The hole is taken from its band's edge, though by this method it first traps itself in this crystal, by 0.77 eV, which would lower the zero-phonon line by as much. In our tests in GaN, this method's emission peaks were 0.15 to 0.9 eV too low.", "It didn't settle on every site, so a lower one may have been missed.", "These further numbers aren't settled. A state at a charge of −1 isn't counted, since a carrier is too loosely held for this method to be trusted on its energy. If it is counted, then by r²SCAN's own states, at +2, +1, 0 and −1, (0/−1) lies 0.05 eV below the conduction-band bottom. A carrier in a wide orbital is counted from its band edge there, and moves with it from r²SCAN to HSE06. The energy of so spread an electron depends on the cell. At its one k-point, the perfect crystal's lowest empty level lies 0.04 eV above the conduction-band bottom.", "O₂ is taken as no richer than at 1000 K and 1 bar, and all else is at 0 K. With the Fermi level less than 1.74 eV above the valence-band top its energy is below zero, so it would form until it had pushed the Fermi level back. No growth is in equilibrium with so unstable a crystal. Its own atoms' chemical potentials are on average 0.05 eV higher than those that are used, and one element's may be many times that, which would shift the formation energies, but not the levels.", "The remaining notes are on the crystal's structure and ground state.", "The crystal's relaxation moved far from the starting structure."]}, "run_times": {"this_property": ["Our DFT code, r²SCAN single point (20 atoms, 36 k-points): 18 s on 4 vCPUs (AMD EPYC).", "Our DFT code, HSE06 single point with band energies (20 atoms, 20 k-points, bands at 4 k-points): 2.8 min on 16 vCPUs (Intel Xeon).", "Our DFT code, r²SCAN single point with band energies (20 atoms, 60 k-points, bands at 4 k-points): 26 s on 4 vCPUs (AMD EPYC).", "Our DFT code, r²SCAN DFPT Γ-point phonons, permittivity and Born charges with their ground state (20 atoms, 36 k-points, further k-points of its own for the field's response): 78 s on 16 vCPUs (AMD EPYC).", "pydefect, finite-size charge corrections, 16 runs: 2 to 3 s each on 4 vCPUs (AMD EPYC), summing to 44 s.", "Its runs, timed or not, include those on the perfect crystal, and any on an element, but not those behind its hull of competing phases."]}}